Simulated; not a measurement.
{"formula": "HgInSBr", "space_group": "P3m1", "property": "spin–orbit splittings at the band edges", "method": {"name": "r²SCAN with spin–orbit coupling", "program": "dft", "known_error": "In our tests on 11 semiconductors with no atom heavier than tellurium, r²SCAN's split-off energies were typically 5% under the measured ones (in Carrier and Wei, arXiv:cond-mat/0403409), while its gaps are usually too narrow, and its spin splittings have had only one test against measurement (Sakano et al., arXiv:1205.3005)."}, "notes": ["The bands, and so the gap, were made self-consistent with spin–orbit coupling, with no atom moved.", "The remaining notes are on the crystal's structure and ground state.", "The gap in r²SCAN+rVV10 is typically 20 to 30% too narrow, by our tests."], "caution": "Some of these results are doubtful; see the notes after them.", "values": {"r²SCAN_gap_without_the_coupling_eV": 1.51, "r²SCAN_gap_with_the_coupling_eV": 1.49, "valence_top_at": "A", "conduction_bottom_at": "A", "valence_spin_splitting_meV": 0, "valence_spin_splitting_coefficient_α_eV_Å": 0.05, "conduction_spin_splitting_meV": 0, "conduction_spin_splitting_coefficient_α_eV_Å": 0.06}, "structure": {"cell": {"a": 3.901, "c": 8.527}, "sites": [["Hg", "1a", 0, 0, 0], ["In", "1a", 0, 0, 0.3107], ["S", "1b", "1/3", "2/3", 0.4432], ["Br", "1c", "2/3", "1/3", 0.7998]], "relaxed_in": "r²SCAN+rVV10", "starting_structure": "a calculated one from the Alexandria database"}, "ground_state": {"method": "r²SCAN+rVV10", "program": "dft", "energy_above_hull_meV_per_atom": 68, "magnetic_order": "none"}, "notes_on_the_results": {"notes": ["Without the coupling, the valence edge at A has three levels within 728 meV. With it, the second pair of levels there lies 613 meV lower than the first, and the third 958 meV lower. The closest fit to one threefold level has a split-off energy of 440 meV. That doesn't count as a value, since levels so far apart may be unrelated, and fit by chance.", "Without the coupling, the conduction edge isn't a threefold level that lies clear of the other bands, so it gets no split-off energy.", "Spins at the valence edge: the band's two branches lie within 1 meV of each other. Near A they part by 2αk, with a linear coefficient α of 0.05 eV Å across [0 0 1] and next to nothing along it. The spins circle round the point at right angles to k, in Rashba's pattern. Their component along any one axis makes up at most 50% of their squared length, with each direction of k weighted by its splitting squared. Rashba's pattern makes up 100% of the spins' squared length, with the same weights.", "Spins at the conduction edge: the band's two branches lie within 1 meV of each other. Near A they part by 2αk, with a linear coefficient α of 0.06 eV Å across [0 0 1] and next to nothing along it. The spins circle round the point at right angles to k, in Rashba's pattern. Their component along any one axis makes up at most 50% of their squared length, with each direction of k weighted by its splitting squared. Rashba's pattern makes up 100% of the spins' squared length, with the same weights."]}, "run_times": {"this_property": ["r²SCAN single point, 2 runs (4 atoms): 8 s (108 k-points) and 11 s (450 k-points) on 4 vCPUs (Intel Xeon).", "r²SCAN single point with band energies, 3 runs (4 atoms, 108 k-points): from 6 s (bands at 12 k-points) to 10 s (bands at 77 k-points) on 4 vCPUs (Intel Xeon), summing to 23 s.", "r²SCAN+SOC single point with band energies (4 atoms, 108 k-points, with a search for the band edges over many further k-points): 15 s on 16 vCPUs (Intel Xeon).", "Together these used 6.8 vCPU-minutes."]}}